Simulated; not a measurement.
{"formula": "Y9Mg5Pt4", "space_group": "P4/mmm", "property": "optical response and colour of a metal", "method": {"name": "r²SCAN", "program": "dft", "known_error": "In our tests on 21 metals, its reflectance near 633 nm missed the measured one by 4 percentage points in the median, but by 19 to 28 in copper, TiN and AuAl₂, and in an earlier test by 38 in VN."}, "notes": ["The spectrum is that of independent particles, without local fields or spin–orbit coupling. The free electrons' damping isn't calculated, but taken as 0.1 eV. The transitions between bands are smeared by 0.1 eV, and their lifetimes, which would smooth peaks and dips, are left out.", "A reflectance is a flat surface's at normal incidence, and the colour is that of its mirror reflection in daylight. They and ε are means over polarisations. The film is free-standing and has that mean ε, and the sunlight is AM1.5G. The sphere is far smaller than the wavelength, and a value for a range is a mean over photon energy.", "The lowest plasmon is taken as the first energy at which ε₁ rises through zero with an ε₂ under 2, or under 5 if that zero is sharp. The strongest peak of energy loss can lie far higher. Over 8 eV ε₁ often grazes zero, so the plasmon can be many eV wide, and another zero could have counted. Its energy hasn't been tested against measurement."], "structure": {"cell": {"a": 11.009, "c": 3.77}, "sites": [["Y", "1a", 0, 0, 0], ["Y", "4k", 0.3274, 0.3274, 0.5], ["Y", "4m", 0.2782, 0, 0.5], ["Mg", "1c", 0.5, 0.5, 0], ["Mg", "4n", 0.1441, 0.5, 0], ["Pt", "4j", 0.1926, 0.1926, 0]], "relaxed_in": "r²SCAN", "starting_structure": "a guess, made by putting other elements into another crystal's structure, and relaxing or resizing it with learned potentials"}, "values": {"unscreened_plasma_energy_of_free_electrons_eV": 2.66, "least_unscreened_plasma_energy_over_polarisations_eV": 2.3, "polarisation_of_plasmon_and_onset": "along c", "lowest_plasmon_eV": 11.88, "interband_onset_eV": null, "reflectance_percent": {"450 nm": 48, "550 nm": 50, "633 nm": 53, "650 nm": 54}, "permittivity_at_633_nm": {"ε1": -3.4, "ε2": 13}, "interband_ε2": {"0.5 eV": 89, "0.75 eV": 46, "1 eV": 29, "1.25 eV": 22, "1.5 eV": 20, "2 eV": 13, "3 eV": 9.6, "5 eV": 6.6}, "plasmonic_quality_−ε1/ε2_at_633_nm": 0.26, "colour_CIELAB": {"L*": 76, "a*": 2, "b*": 2, "C*": 3}, "sunlight_absorbed_by_an_opaque_piece_percent": 42, "daylight_through_a_10_nm_film_percent": 34, "width_of_hyperbolic_range_eV": 0.0, "absorption_of_a_small_sphere_in_water_um2_per_um3": {"400 to 700 nm": 22, "700 to 1350 nm": 6.8}, "mean_interband_ε2_from_800_to_2500_nm": 37}, "ground_state": {"method": "r²SCAN", "program": "dft", "energy_above_hull_meV_per_atom": 4, "magnetic_order": "none"}, "notes_on_the_results": {"notes": ["The free electrons' plasma energy is 2.66 eV (2.3 across c and 3.3 along c). The plasmon is given for light polarised along c, where the crystal conducts best. With the transitions between bands, the lowest plasmon lies at 11.88 eV, where that polarisation's ε₁ rises through zero and ε₂, with the free electrons' part, is 0.61.", "For light polarised along c, the ε₂ of the transitions between bands is already over 1 at 0.3 eV, the lowest energy that is looked at, so no onset is given. A clear window, in which it stays under 1 just above the plasmon, is looked for only where the plasmon lies under 5 eV.", "At 633 nm, by axis, ε is −1.6 + 13i across c and −6.9 + 12i along c. Depending on the polarisation, it reflects 49% across c and 60% along c, a contrast of 10 points by the unrounded values.", "The absorption of a small sphere of it in water has no strong, clear peak between 0.5 and 5 eV, but rises to 62 μm² per μm³ by 5 eV. The sphere's plasmon needs ε₁ near −3.5 and a small ε₂.", "From 4.42 eV to 5.13 eV, ε₁ is negative for one polarisation and positive for another, and that is the widest of several such stretches. But to count as hyperbolic it has to be larger in size than ε₂ in both, and no such range is 0.05 eV wide. Within that stretch it comes nearest at 5.04 eV, where ε is 0.60 + 7.0i across c and −0.59 + 6.6i along c."]}, "run_times": {"this_property": ["r²SCAN single point with independent-particle optics (18 atoms, 126 k-points, 63-point k-mesh for the optics, 305 bands, k·p interpolation between the k-points): 2.8 min on 4 vCPUs (AMD EPYC)."]}}